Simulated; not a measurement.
{"fragment": "SiH2SiH2", "formula": "Si2H4", "covered_by": "Si*, 14 in the cell, or 13.4 a nm²", "face": "δ-Ni₂Si(100)", "about": "Part of a network of reactions for the thermal atomic layer deposition of Ni2Si on itself. The slab was cut from the crystal at rev-vdW-DF2's lattice (a = 5.016, b = 3.715, c = 7.040 Å), and is 6.9 Å thick, with its lowest 44% of atoms held and Ni outermost. In rev-vdW-DF2 it had the lowest surface energy, by only 1 to 3%, of 57 endings of 9 low-index faces that aren't polar, each in its smallest cell, at chemical potentials midway between those of the film's equilibria with its two neighbouring solids. In rev-vdW-DF2's tests of this slab with Cl, CO and an adatom, a finer k-mesh than the energies' moved an energy of adsorption by up to 0.007 eV (0.5%), a wider cell (where the site was the same) by 0.009 eV (0.7%), and more held layers by 0.07 eV (5.0%), where the percentages are of those energies' mean size. The film is taken to be this form of the crystal, though it may grow in another, or be amorphous.", "method": "Plane-wave PAW DFT in our DFT code. rev-vdW-DF2 made the structures and vibrations, from starts that learned potentials proposed, and r²SCAN+rVV10, optB88-vdW and RPBE are single points on those structures. optB88-vdW is close kin to rev-vdW-DF2, so their agreement shows little. RPBE has no dispersion, so it binds large fragments too weakly, to the slab and to each other. A star marks what is adsorbed. Energies are electronic, with no zero-point energy unless they say so. PET-MAD ran with D3 dispersion. The slab is Ni48Si24, with its lowest 32 atoms held, in a cell of 1.05 nm² by 25 Å, with a dipole correction. Its k-mesh is 2×2 shifted for structures and 3×3 for energies, which are extrapolated from a Gaussian smearing of 0.2 eV. Each energy had a search for lower electronic states. rev-vdW-DF2's also tested for a magnet, and the other methods have spin only where it found one. In a bond or a structure the slab's atoms are marked (s) and the layer's (l), and z is from the slab's highest atom under the layer alone. Atoms count as bonded within 1.22 times the sum of their covalent radii plus 0.1 Å, and hollows of different stacking aren't told apart. Wavenumbers are with the slab held still, so by the reduced mass the stretch of a bond to one of its atoms is too low, by up to about half where that atom is much the lighter. The layer is held still too, so the stretch of a heavy atom's bond to one of its light atoms can be several times too low. The layer serves as the surface. Its atoms stay near their places in the lowest arrangement found in which all touch the slab, and none of the slab's moves by over about 1.8 Å. Each energy is taken against that layer alone. Whatever the equation names is added to the whole layer. Whether such a layer would form, or last at a process's temperature, isn't tested here.", "the_layer_alone_in_rev-vdW-DF2": {"copies_by_their_bonds": {"Si to 2 Ni": 4, "Si to 3 Ni and 2 Si": 4, "Si to 2 Ni and 1 Si": 2, "Si to 3 Ni and 1 Si": 2, "Si to 1 Ni": 2}, "contacts_of_bonding_length_between_copies": {"Si–Si": 18}}, "known_errors": ["Against 9 binding energies of H, O and small molecules on Ru, Rh and Ir, derived from measurements, the mean absolute error was 0.33 eV (29% of the mean size) in rev-vdW-DF2, 0.49 (43%) in r²SCAN+rVV10, 0.33 (29%) in optB88-vdW and 0.29 (25%) in RPBE. In rev-vdW-DF2, all of them were too strong. RPBE's error is mostly that of NH₃ and two alkanes, which it binds too weakly or not at all. In rev-vdW-DF2, 7 differences between them of over 0.2 eV (0.61 on average) were 25% off, and 100% had the right sign. So rev-vdW-DF2 missed our pass mark (0.2 eV and 25%, with differences under 50% off and 85% right in sign). Trends between faces are barely tested. No measured case had a halogen, a precursor or a large ligand, or was on Mo or a compound.", "That check is of clean faces. Among spectators only two values were checked, water's binding among O on Ru and CO's barrier to burning among O on Rh (with 0.44 of a layer, against the measured 0.5), and the mean absolute error was 0.18 eV (20% of the mean size) in rev-vdW-DF2, 0.33 (37%) in r²SCAN+rVV10, 0.18 (21%) in optB88-vdW and 0.27 (30%) in RPBE. These are too few for a pass.", "A lower arrangement may exist. A fragment that is no step's reactant has seldom had such a start.", "Of 161 random states and tops on covered faces, a search twice as long from another seed found one lower by over 0.1 eV for 29 (18%), by 1.12 eV at most, and only a higher one for 25. It found one for 1 of the 2 that had none.", "In 14 random cases with no spin in the narrower cells, VASP's r²SCAN+rVV10 gave the saddles' heights over their two ends within 0.008 eV of this program's on average (1.0% of their mean size), and 0.04 eV at worst."], "search": "The learned potential PET-MAD relaxed 40 starts, and then 16 changes to the lowest. Another learned potential relaxed the lowest again, with more starts. DFT relaxed 3 of the proposed structures.", "reaction": "2 SiH4(g) → SiH2SiH2* + 2 H2(g)", "its_energy_eV": {"covered": {"rev-vdW-DF2": -0.99, "r²SCAN+rVV10": -1.22, "optB88-vdW": -0.93, "RPBE": -0.39, "range": "0.83 eV, 94% of their mean size (0.29 eV without RPBE)", "signs": "agree"}, "clean": {"rev-vdW-DF2": -2.52, "r²SCAN+rVV10": -2.8, "optB88-vdW": -2.24, "RPBE": -1.68}}, "rise_from_the_clean_face_eV": {"rev-vdW-DF2": 1.52, "r²SCAN+rVV10": 1.58, "optB88-vdW": 1.31, "RPBE": 1.29, "range": "0.29 eV, 20% of their mean size (0.27 eV without RPBE)", "signs": "agree"}, "in_rev-vdW-DF2": {"bonded": "Si to 1 Si (×2)", "bonded_on_the_clean_face": "Si to 2 Ni and 1 Si (×2); H to 1 Ni (×2)", "bonds_to_the_slab_Å": {"Si1–Si(l)": [2.37], "Si4–Si(l)": [2.35]}, "own_bonds_Å": {"Si1–H2": 1.5, "Si1–H3": 1.5, "Si1–Si4": 2.36, "Si4–H5": 1.5, "Si4–H6": 1.5}, "bader_charge_e": 0.13, "bader_charges_e": {"Si1": 1.32, "H2": -0.64, "H3": -0.62, "Si4": 1.34, "H5": -0.63, "H6": -0.63}, "work_function_eV": {"the_layer_alone": 4.92, "with_it": 4.71}, "wavenumbers_cm-1": "69 114 124 249 285 337 415 418 539 606 620 670 872 884 2092 2107 2110 2128", "structure_Å": "Si1 0.00 0.00 3.47; H2 0.85 1.23 3.48; H3 0.36 -0.81 4.68; Si4 -2.26 0.67 3.61; H5 -2.36 1.90 4.46; H6 -3.10 -0.41 4.23; Si(l) 0.29 -1.48 1.64; Si(l) -3.22 1.14 1.51"}, "notes_on_the_results": {"doubts": ["SiH2SiH2* moves an atom of the slab or the layer by 0.86 Å, so it doesn't simply lie on the face as that was cut."]}, "run_times": ["a search for a fragment's layers with the learned potential PET-MAD (97 atoms): 3,870 s on 16 vCPUs (AMD EPYC).", "anneals by molecular dynamics, and relaxations with a learned potential, and not DFT (86 atoms): 100 s on one shared H100.", "relaxations with a learned potential, and not DFT, 2 runs (86 to 92 atoms): 1 to 22 s each on one shared H100.", "rev-vdW-DF2 relaxation of a slab in our DFT code, 8 runs (86 to 92 atoms): 56 to 632 s each on 16 vCPUs (AMD EPYC, Intel Xeon).", "rev-vdW-DF2 single point on a slab in our DFT code, with a search for lower electronic states, 4 runs (86 to 92 atoms): 45 to 583 s each on 16 vCPUs (AMD EPYC, Intel Xeon).", "a search for a fragment's poses with the learned potential PET-MAD (92 atoms): 312 s on 16 vCPUs (AMD EPYC).", "r²SCAN+rVV10 single point on a slab in our DFT code, with a search for lower electronic states, 2 runs (86 to 92 atoms): 115 to 277 s each on 16 vCPUs (AMD EPYC, Intel Xeon).", "optB88-vdW single point on a slab in our DFT code, with a search for lower electronic states, 2 runs (86 to 92 atoms): 46 to 66 s each on 16 vCPUs (AMD EPYC, Intel Xeon).", "RPBE single point on a slab in our DFT code, with a search for lower electronic states, 2 runs (86 to 92 atoms): 58 to 81 s each on 16 vCPUs (AMD EPYC, Intel Xeon).", "rev-vdW-DF2 force constants of an adsorbate by finite differences in our DFT code (92 atoms): 385 s on 16 vCPUs (AMD EPYC)."]}